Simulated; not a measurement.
{"formula": "La12Co6Al", "space_group": "Im-3", "property": "relaxed structure and formation energy", "method": {"name": "r²SCAN", "program": "dft", "known_error": "On magnetic metals in our tests, it missed measured formation enthalpies by 0.08 eV per atom and volumes by 2% on average. Its competing phases and elements may have used any of our builds. Put on one zero, their energies agreed within 0.13 meV per atom in nine of ten, but about one magnetic run in fifty ended in another state."}, "notes": ["A learned potential took the relaxation's first steps, and DFT finished it. No distortion of lower symmetry was looked for, except any that an order of spins or orbitals brings, so the crystal may be unstable against one.", "The hull is built from a list of measured and predicted phases of these elements, in the same method. Most of those were relaxed by a learned potential and then loosely by DFT, which in a few left the potential's cell as it was.", "In our tests the cohesive energies of 22 transition metals missed by 0.4 eV per atom on average, and a compound carries its elements' errors in proportion.", "The states at the Fermi level are averaged over about 0.1 eV.", "The formation energy is relative to double hcp La, ferromagnetic fcc Co (lower in r²SCAN than its usual form) and fcc Al.", "Our list of phases has no other structure of this formula, so none was compared.", "r²SCAN puts the magnetic metals Cr, Fe and Co too low in energy beside many of their compounds, so one that has been made can seem unstable, most of all where that element is among its competing phases. In our tests, the formation energies of CoSb, Co₂P, Zr₂Co, HfCo₂, FeGe, FeSi and Cr₃Si lay about 0.1 to 0.2 eV per atom above measured ones, but those of Pt's alloys with Cr or Fe (CrPt₃, FePt, FePt₃ and Fe₃Pt) lay about as far below.", "r²SCAN can give a metal moments that are too large, or that the real one lacks, and can choose the wrong order."], "caution": "Some of these results are doubtful; see the notes after them.", "values": {"formation_energy_eV_per_atom": -0.036, "energy_above_hull_meV_per_atom": 71, "cohesive_energy_eV_per_atom": 4.2, "band_gap_eV": 0.0, "states_at_fermi_level_per_eV_per_atom": 0.82, "unenhanced_sommerfeld_coefficient_mJ_per_K2_per_mol_of_atoms": 1.94, "density_g_per_cm3": 6.49, "volume_Å3_per_atom": 27.59, "magnetic_order": "ferrimagnetic", "kind_of_order_is_decided_in_this_method": false, "net_moment_μB_per_formula_unit": 0.71, "dimensions_of_bonding": 3, "is_polar": false, "nearest_neighbours_Å": {"Co–Co": 2.26, "La–Co": 2.8, "La–Al": 3.68}, "neighbours": {"La": "3 Co (1 at 2.80 and 2 at 2.97 Å), 1 Al at 3.68 Å and 10 La (4 at 3.70, 5 at 3.87 and 1 at 3.89 Å) [1 more Co at 3.73 Å]", "Co": "1 Co at 2.26 Å and 6 La (2 at 2.80 and 4 at 2.97 Å)", "Al": "12 La at 3.68 Å [icosahedron]"}, "lowest_mixture_of_other_formulas": [{"formula": "La4Co", "space_group": "I4_1/amd", "share_of_atoms": 0.614, "formation_energy_eV_per_atom": -0.05, "structure_is_from": "Alexandria"}, {"formula": "LaCo", "space_group": "P6_3/mmc", "share_of_atoms": 0.281, "formation_energy_eV_per_atom": -0.07, "structure_is_from": "our own calculations"}, {"formula": "CoAl", "space_group": "Pm-3m", "share_of_atoms": 0.105, "formation_energy_eV_per_atom": -0.537, "structure_is_from": "the Materials Project"}], "energy_above_that_mixture_meV_per_atom": 71}, "structure": {"cell": {"a": 10.159}, "sites": [["La", "24g", 0, 0.1904, 0.3084], ["Co", "12e", 0.1113, 0, 0.5], ["Al", "2a", 0, 0, 0]], "relaxed_in": "r²SCAN", "before_relaxation": {"source": "a calculated one from the Alexandria database", "space_group": "Im-3", "cell": {"a": 10.105}, "sites": [["La", "24g", 0, 0.1892, 0.3094], ["Co", "12e", 0.1185, 0, 0.5], ["Al", "2a", 0, 0, 0]]}}, "notes_on_the_results": {"notes": ["The relaxed crystal is itself among the listed phases, one from Alexandria.", "The magnetic order is undecided, since the lowest states are too close to rank with confidence.", "A non-collinear magnetic order, of which none was calculated, is likely to be lower."]}, "run_times": {"relaxation_and_ground_state": ["The learned potential PET-OMat, first guess at the structure, which DFT may not use (19 atoms): 16 s on 4 vCPUs (AMD EPYC).", "r²SCAN single point, 3 runs (19 atoms): from 19 s (4×4×4 k-mesh, light settings) to 33 s (3×3×3 k-mesh, spin-polarised) on 4 vCPUs (AMD EPYC), summing to 84 s.", "r²SCAN single point, 9 runs (spin-polarised): from 15 s (38 atoms, 32 k-points, light settings) to 2.8 min (38 atoms, 108 k-points) on 16 vCPUs (AMD EPYC), summing to 7.6 min.", "r²SCAN relaxation (19 atoms, 5×5×5 k-mesh, spin-polarised, 5 steps): 28 s on 16 vCPUs (AMD EPYC).", "r²SCAN single point, 2 runs (19 atoms, 4×4×4 k-mesh, spin-polarised, light settings): 2.3 to 4.8 min each on 16 vCPUs (AMD EPYC).", "r²SCAN single point with band energies (19 atoms, 6×6×6 k-mesh, bands at 95 k-points, spin-polarised): 1.8 min on 16 vCPUs (AMD EPYC).", "Together these used 4.6 vCPU-hours."]}}